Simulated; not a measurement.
{"formula": "Mn2SiSe4", "space_group": "Pnma", "property": "infrared spectrum", "method": {"name": "r²SCAN, from the harmonic vibrations at Γ and the Born charges, with those charges from Berry phases, and with the electronic permittivity in PBEsol+U (U = 3.9 eV on Mn)", "program": "dft", "known_error": "In our tests of r²SCAN on 200 measured infrared and Raman lines of 41 crystals, half of the frequencies were within 1.6% and nine in ten within 7%, soft ones worst, but no intensity was compared with a measurement; none of those tests was on a magnet."}, "notes": ["By symmetry, the optical modes are 11Ag + 7B1g + 11B2g + 7B3g, seen in Raman spectra alone; 13B1u + 9B2u + 13B3u, seen in infrared spectra alone; and 10Au, seen in neither.", "Only a few kinds of bond are examined in naming a mode's motion, so it may also stretch others.", "The lines are at their harmonic, transverse frequencies. Stability away from Γ wasn't calculated. Intensities are areas, averaged over directions and for a mole of the formula as it's written. A relative one has the largest as 100, and is null where symmetry forbids the line. Brackets give the direction of the field that is absorbed. Only the main shares of the kinetic energy are given.", "The remaining notes are on the crystal's structure and ground state.", "r²SCAN can choose the wrong magnetic order, or give one to a crystal that really has none."], "caution": "Some of these results are doubtful; see the notes after them.", "structure": {"cell": {"a": 13.281, "b": 7.755, "c": 6.238}, "sites": [["Mn", "4a", 0, 0, 0], ["Mn", "4c", 0.2313, 0.25, 0.4926], ["Si", "4c", 0.4114, 0.25, 0.9058], ["Se", "4c", 0.0696, 0.25, 0.7421], ["Se", "4c", 0.4077, 0.25, 0.2673], ["Se", "8d", 0.1679, 0.5191, 0.2493]], "relaxed_in": "r²SCAN", "starting_structure": "a calculated one from the Materials Project"}, "values": {"infrared_active_lines": 35, "strongest_line_cm-1": 431, "its_intensity_km_per_mol": 502, "total_intensity_km_per_mol": 2147, "highest_polar_longitudinal_frequency_cm-1": 455, "lines": [{"frequency_cm-1": 41, "symmetry": "Au", "relative_intensity": null, "raman_active": false, "kinetic_energy": "Se 68%, Mn 27%", "motion": "shifts SiSe₄ groups"}, {"frequency_cm-1": 48, "symmetry": "B3u (∥ a)", "relative_intensity": 0, "raman_active": false, "kinetic_energy": "Se 64%, Mn 29%", "motion": "shifts SiSe₄ groups"}, {"frequency_cm-1": 54, "symmetry": "B3g", "relative_intensity": null, "raman_active": true, "kinetic_energy": "Se 52%, Mn 45%"}, {"frequency_cm-1": 58, "symmetry": "Au", "relative_intensity": null, "raman_active": false, "kinetic_energy": "Se 57%, Mn 43%"}, {"frequency_cm-1": 58, "symmetry": "B2u (∥ b)", "relative_intensity": 0, "raman_active": false, "kinetic_energy": "Se 51%, Mn 48%"}, {"frequency_cm-1": 60, "symmetry": "Ag", "relative_intensity": null, "raman_active": true, "kinetic_energy": "Se 60%, Mn 37%"}, {"frequency_cm-1": 70, "symmetry": "Au", "relative_intensity": null, "raman_active": false, "kinetic_energy": "Mn 58%, Se 39%"}, {"frequency_cm-1": 71, "symmetry": "B2u (∥ b)", "relative_intensity": 0, "raman_active": false, "kinetic_energy": "Mn 60%, Se 39%"}, {"frequency_cm-1": 74, "symmetry": "B1u (∥ c)", "relative_intensity": 0, "raman_active": false, "kinetic_energy": "Se 53%, Mn 47%"}, {"frequency_cm-1": 79, "symmetry": "B1u (∥ c)", "relative_intensity": 0, "raman_active": false, "kinetic_energy": "Se 52%, Mn 45%"}, {"frequency_cm-1": 80, "symmetry": "B2u (∥ b)", "relative_intensity": 7, "raman_active": false, "kinetic_energy": "Mn 57%, Se 41%"}, {"frequency_cm-1": 82, "symmetry": "B1g", "relative_intensity": null, "raman_active": true, "kinetic_energy": "Se 92%"}, {"frequency_cm-1": 83, "symmetry": "B2g", "relative_intensity": null, "raman_active": true, "kinetic_energy": "Se 77%", "motion": "shifts SiSe₄ groups"}, {"frequency_cm-1": 84, "symmetry": "Ag", "relative_intensity": null, "raman_active": true, "kinetic_energy": "Se 68%, Mn 22%", "motion": "shifts SiSe₄ groups"}, {"frequency_cm-1": 88, "symmetry": "B2g", "relative_intensity": null, "raman_active": true, "kinetic_energy": "Se 61%, Mn 33%"}, {"frequency_cm-1": 95, "symmetry": "B3g", "relative_intensity": null, "raman_active": true, "kinetic_energy": "Se 93%", "motion": "turns SiSe₄ groups"}, {"frequency_cm-1": 95, "symmetry": "B1u (∥ c)", "relative_intensity": 0, "raman_active": false, "kinetic_energy": "Mn 64%, Se 34%"}, {"frequency_cm-1": 97, "symmetry": "B3u (∥ a)", "relative_intensity": 1, "raman_active": false, "kinetic_energy": "Mn 49%, Se 47%"}, {"frequency_cm-1": 97, "symmetry": "B1g", "relative_intensity": null, "raman_active": true, "kinetic_energy": "Se 82%"}, {"frequency_cm-1": 98, "symmetry": "Au", "relative_intensity": null, "raman_active": false, "kinetic_energy": "Se 46%, Mn 46%"}, {"frequency_cm-1": 99, "symmetry": "B3u (∥ a)", "relative_intensity": 4, "raman_active": false, "kinetic_energy": "Mn 51%, Se 42%"}, {"frequency_cm-1": 101, "symmetry": "B3g", "relative_intensity": null, "raman_active": true, "kinetic_energy": "Se 76%, Mn 16%"}, {"frequency_cm-1": 103, "symmetry": "Ag", "relative_intensity": null, "raman_active": true, "kinetic_energy": "Se 83%, Mn 16%"}, {"frequency_cm-1": 108, "symmetry": "B1u (∥ c)", "relative_intensity": 0, "raman_active": false, "kinetic_energy": "Se 59%, Mn 25%, Si 15%"}, {"frequency_cm-1": 108, "symmetry": "B2g", "relative_intensity": null, "raman_active": true, "kinetic_energy": "Se 91%"}, {"frequency_cm-1": 109, "symmetry": "B1g", "relative_intensity": null, "raman_active": true, "kinetic_energy": "Se 71%, Mn 26%"}, {"frequency_cm-1": 111, "symmetry": "Ag", "relative_intensity": null, "raman_active": true, "kinetic_energy": "Se 72%, Mn 21%"}, {"frequency_cm-1": 114, "symmetry": "Au", "relative_intensity": null, "raman_active": false, "kinetic_energy": "Se 79%, Mn 19%", "motion": "turns SiSe₄ groups"}, {"frequency_cm-1": 116, "symmetry": "B3g", "relative_intensity": null, "raman_active": true, "kinetic_energy": "Se 88%", "motion": "bends SiSe₄ groups"}, {"frequency_cm-1": 119, "symmetry": "Ag", "relative_intensity": null, "raman_active": true, "kinetic_energy": "Se 59%, Mn 37%"}, {"frequency_cm-1": 124, "symmetry": "B2g", "relative_intensity": null, "raman_active": true, "kinetic_energy": "Se 85%", "motion": "bends SiSe₄ groups"}, {"frequency_cm-1": 124, "symmetry": "B1g", "relative_intensity": null, "raman_active": true, "kinetic_energy": "Se 65%, Mn 35%"}, {"frequency_cm-1": 125, "symmetry": "B2u (∥ b)", "relative_intensity": 3, "raman_active": false, "kinetic_energy": "Se 76%, Mn 15%", "motion": "bends SiSe₄ groups"}, {"frequency_cm-1": 127, "symmetry": "B3u (∥ a)", "relative_intensity": 6, "raman_active": false, "kinetic_energy": "Se 63%, Mn 33%"}, {"frequency_cm-1": 134, "symmetry": "B1g", "relative_intensity": null, "raman_active": true, "kinetic_energy": "Se 87%", "motion": "bends SiSe₄ groups"}, {"frequency_cm-1": 134, "symmetry": "B2u (∥ b)", "relative_intensity": 14, "raman_active": false, "kinetic_energy": "Mn 60%, Se 39%", "motion": "stretches Mn–Se"}, {"frequency_cm-1": 136, "symmetry": "B2g", "relative_intensity": null, "raman_active": true, "kinetic_energy": "Se 87%", "motion": "bends SiSe₄ groups"}, {"frequency_cm-1": 141, "symmetry": "B1u (∥ c)", "relative_intensity": 9, "raman_active": false, "kinetic_energy": "Se 74%, Mn 24%", "motion": "bends SiSe₄ groups"}, {"frequency_cm-1": 143, "symmetry": "Au", "relative_intensity": null, "raman_active": false, "kinetic_energy": "Se 54%, Mn 44%", "motion": "stretches Mn–Se"}, {"frequency_cm-1": 144, "symmetry": "B3u (∥ a)", "relative_intensity": 16, "raman_active": false, "kinetic_energy": "Se 50%, Mn 49%", "motion": "stretches Mn–Se"}, {"frequency_cm-1": 150, "symmetry": "B1u (∥ c)", "relative_intensity": 41, "raman_active": false, "kinetic_energy": "Mn 66%, Se 34%", "motion": "stretches Mn–Se"}, {"frequency_cm-1": 154, "symmetry": "B3g", "relative_intensity": null, "raman_active": true, "kinetic_energy": "Se 79%, Mn 20%", "motion": "stretches Mn–Se"}, {"frequency_cm-1": 154, "symmetry": "Ag", "relative_intensity": null, "raman_active": true, "kinetic_energy": "Se 81%, Mn 17%", "motion": "bends SiSe₄ groups"}, {"frequency_cm-1": 156, "symmetry": "Au", "relative_intensity": null, "raman_active": false, "kinetic_energy": "Mn 53%, Se 47%", "motion": "stretches Mn–Se"}, {"frequency_cm-1": 157, "symmetry": "B3u (∥ a)", "relative_intensity": 4, "raman_active": false, "kinetic_energy": "Se 55%, Mn 43%", "motion": "stretches Mn–Se"}, {"frequency_cm-1": 157, "symmetry": "B2g", "relative_intensity": null, "raman_active": true, "kinetic_energy": "Mn 62%, Se 36%", "motion": "stretches Mn–Se"}, {"frequency_cm-1": 157, "symmetry": "B2u (∥ b)", "relative_intensity": 22, "raman_active": false, "kinetic_energy": "Se 61%, Mn 39%", "motion": "stretches Mn–Se"}, {"frequency_cm-1": 160, "symmetry": "B3g", "relative_intensity": null, "raman_active": true, "kinetic_energy": "Se 94%", "motion": "bends SiSe₄ groups"}, {"frequency_cm-1": 160, "symmetry": "B3u (∥ a)", "relative_intensity": 28, "raman_active": false, "kinetic_energy": "Mn 62%, Se 37%", "motion": "stretches Mn–Se"}, {"frequency_cm-1": 161, "symmetry": "B1g", "relative_intensity": null, "raman_active": true, "kinetic_energy": "Se 85%", "motion": "bends SiSe₄ groups"}, {"frequency_cm-1": 163, "symmetry": "Au", "relative_intensity": null, "raman_active": false, "kinetic_energy": "Se 58%, Mn 42%", "motion": "stretches Mn–Se"}, {"frequency_cm-1": 165, "symmetry": "B2u (∥ b)", "relative_intensity": 10, "raman_active": false, "kinetic_energy": "Se 65%, Mn 34%", "motion": "stretches Mn–Se"}, {"frequency_cm-1": 165, "symmetry": "B1u (∥ c)", "relative_intensity": 1, "raman_active": false, "kinetic_energy": "Se 56%, Mn 44%", "motion": "stretches Mn–Se"}, {"frequency_cm-1": 165, "symmetry": "Ag", "relative_intensity": null, "raman_active": true, "kinetic_energy": "Se 62%, Mn 36%", "motion": "bends SiSe₄ groups"}, {"frequency_cm-1": 173, "symmetry": "B3u (∥ a)", "relative_intensity": 9, "raman_active": false, "kinetic_energy": "Se 53%, Mn 47%", "motion": "stretches Mn–Se"}, {"frequency_cm-1": 173, "symmetry": "Au", "relative_intensity": null, "raman_active": false, "kinetic_energy": "Mn 66%, Se 34%", "motion": "stretches Mn–Se"}, {"frequency_cm-1": 174, "symmetry": "B2u (∥ b)", "relative_intensity": 13, "raman_active": false, "kinetic_energy": "Mn 61%, Se 39%", "motion": "stretches Mn–Se"}, {"frequency_cm-1": 178, "symmetry": "B1u (∥ c)", "relative_intensity": 7, "raman_active": false, "kinetic_energy": "Mn 49%, Se 48%", "motion": "stretches Mn–Se"}, {"frequency_cm-1": 183, "symmetry": "B2g", "relative_intensity": null, "raman_active": true, "kinetic_energy": "Se 55%, Mn 43%", "motion": "stretches Mn–Se"}, {"frequency_cm-1": 184, "symmetry": "B1u (∥ c)", "relative_intensity": 0, "raman_active": false, "kinetic_energy": "Mn 49%, Se 48%", "motion": "stretches Mn–Se"}, {"frequency_cm-1": 190, "symmetry": "B3u (∥ a)", "relative_intensity": 2, "raman_active": false, "kinetic_energy": "Mn 69%, Se 30%", "motion": "stretches Mn–Se"}, {"frequency_cm-1": 196, "symmetry": "B2g", "relative_intensity": null, "raman_active": true, "kinetic_energy": "Se 81%, Mn 15%", "motion": "bends SiSe₄ groups"}, {"frequency_cm-1": 200, "symmetry": "Ag", "relative_intensity": null, "raman_active": true, "kinetic_energy": "Se 83%", "motion": "bends SiSe₄ groups"}, {"frequency_cm-1": 204, "symmetry": "B1u (∥ c)", "relative_intensity": 14, "raman_active": false, "kinetic_energy": "Se 49%, Mn 48%", "motion": "stretches Mn–Se"}, {"frequency_cm-1": 207, "symmetry": "B3u (∥ a)", "relative_intensity": 0, "raman_active": false, "kinetic_energy": "Se 65%, Mn 33%", "motion": "bends SiSe₄ groups"}, {"frequency_cm-1": 224, "symmetry": "B3u (∥ a)", "relative_intensity": 0, "raman_active": false, "kinetic_energy": "Se 95%", "motion": "stretches Si–Se symmetrically"}, {"frequency_cm-1": 224, "symmetry": "Ag", "relative_intensity": null, "raman_active": true, "kinetic_energy": "Se 99%", "motion": "stretches Si–Se symmetrically"}, {"frequency_cm-1": 225, "symmetry": "B2g", "relative_intensity": null, "raman_active": true, "kinetic_energy": "Se 94%", "motion": "stretches Si–Se symmetrically"}, {"frequency_cm-1": 227, "symmetry": "B1u (∥ c)", "relative_intensity": 12, "raman_active": false, "kinetic_energy": "Se 89%", "motion": "stretches Si–Se symmetrically"}, {"frequency_cm-1": 383, "symmetry": "B2u (∥ b)", "relative_intensity": 56, "raman_active": false, "kinetic_energy": "Si 81%, Se 19%", "motion": "stretches Si–Se antisymmetrically"}, {"frequency_cm-1": 385, "symmetry": "B3g", "relative_intensity": null, "raman_active": true, "kinetic_energy": "Si 82%, Se 18%", "motion": "stretches Si–Se antisymmetrically"}, {"frequency_cm-1": 387, "symmetry": "Ag", "relative_intensity": null, "raman_active": true, "kinetic_energy": "Si 82%, Se 18%", "motion": "stretches Si–Se antisymmetrically"}, {"frequency_cm-1": 389, "symmetry": "B2g", "relative_intensity": null, "raman_active": true, "kinetic_energy": "Si 82%, Se 18%", "motion": "stretches Si–Se antisymmetrically"}, {"frequency_cm-1": 392, "symmetry": "B1g", "relative_intensity": null, "raman_active": true, "kinetic_energy": "Si 81%, Se 18%", "motion": "stretches Si–Se antisymmetrically"}, {"frequency_cm-1": 396, "symmetry": "Au", "relative_intensity": null, "raman_active": false, "kinetic_energy": "Si 80%, Se 17%", "motion": "stretches Si–Se antisymmetrically"}, {"frequency_cm-1": 401, "symmetry": "B3u (∥ a)", "relative_intensity": 46, "raman_active": false, "kinetic_energy": "Si 80%, Se 18%", "motion": "stretches Si–Se antisymmetrically"}, {"frequency_cm-1": 415, "symmetry": "B1u (∥ c)", "relative_intensity": 1, "raman_active": false, "kinetic_energy": "Si 79%, Se 19%", "motion": "stretches Si–Se antisymmetrically"}, {"frequency_cm-1": 428, "symmetry": "Ag", "relative_intensity": null, "raman_active": true, "kinetic_energy": "Si 85%, Se 15%", "motion": "stretches Si–Se antisymmetrically"}, {"frequency_cm-1": 431, "symmetry": "B1u (∥ c)", "relative_intensity": 100, "raman_active": false, "kinetic_energy": "Si 85%", "motion": "stretches Si–Se antisymmetrically"}, {"frequency_cm-1": 435, "symmetry": "B2g", "relative_intensity": null, "raman_active": true, "kinetic_energy": "Si 85%", "motion": "stretches Si–Se antisymmetrically"}, {"frequency_cm-1": 443, "symmetry": "B3u (∥ a)", "relative_intensity": 0, "raman_active": false, "kinetic_energy": "Si 85%", "motion": "stretches Si–Se antisymmetrically"}]}, "ground_state": {"method": "r²SCAN", "program": "dft", "energy_above_hull_meV_per_atom": 7, "magnetic_order": "antiferromagnetic"}, "notes_on_the_results": {"notes": ["HSE06 gave no electronic permittivity. The response to a field didn't converge with the k-points of our usual mesh, and no finer one was run. So PBEsol stood in for HSE06, with a U of 3.9 eV on Mn. In our tests PBEsol+U's value was 8 to 34% above HSE06's in seven magnets, and 81% in one with a narrow gap, so it doesn't compare well with another crystal's in HSE06.", "The Born charges, as means over directions and each element's atoms, are 2.63 for Mn, 2.63 for Si and −1.97 for Se. A line's dipole needn't follow from the mean Born charges, since their principal values run from 1.73 to 3.12 for Mn, from 2.10 to 3.54 for Si and from −3.09 to −1.31 for Se.", "The remaining notes are on the crystal's structure and ground state.", "Without a U, the gap in r²SCAN of a compound with moments on an open d shell can be several times too narrow."]}, "run_times": {"this_property": ["r²SCAN finite-difference Γ-point phonons with their ground state (28 atoms, 40 k-points, spin-polarised): 57 min on 16 vCPUs (AMD EPYC).", "r²SCAN single point with Berry-phase polarisation, 26 runs (28 atoms, 90 k-points, spin-polarised): 8.5 to 18 min each on 16 vCPUs (AMD EPYC), summing to 6.0 h.", "HSE06 single point (28 atoms, 18 k-points, spin-polarised): 2.8 min on 16 vCPUs (AMD EPYC).", "HSE06 DFPT permittivity and Born charges with their ground state (28 atoms, 18 k-points, spin-polarised): 8.7 h on 32 vCPUs (AMD EPYC).", "PBEsol+U single point (28 atoms, 18 k-points, spin-polarised): 45 s on 4 vCPUs (AMD EPYC).", "PBEsol+U single point (28 atoms, 72 k-points, spin-polarised): 30 s on 16 vCPUs (AMD EPYC).", "PBEsol+U single point with band energies, 2 runs (28 atoms, 72 k-points, spin-polarised): 39 s (bands at 5 k-points) and 57 s (bands at 42 k-points) on 16 vCPUs (AMD EPYC).", "PBEsol+U DFPT permittivity and Born charges with their ground state (28 atoms, 40 k-points, 192-point k-mesh for the field's response in a reduced basis, spin-polarised): 12 min on 32 vCPUs (AMD EPYC).", "Together these used 399 vCPU-hours."]}}